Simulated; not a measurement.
{"formula": "Fr4VS4", "space_group": "P4_2/nmc", "property": "band gap", "method": {"name": "HSE06, without phonons or spin–orbit coupling", "program": "dft", "known_error": "In our tests on 44 magnetic insulators of 3d metals, HSE06 missed the measured gap, mostly an edge of absorption, by 0.7 eV on average, and was usually too wide."}, "notes": ["The least direct gap is taken within one spin.", "HSE06 can open a false gap in a magnetic chalcogenide, pnictide or intermetallic compound of V, Cr, Fe, Co or Ni that is really a metal, or make a real gap far too wide: in one of our tests three times the measured one.", "HSE06 with spin–orbit coupling isn't set up here for magnets.", "Spin–orbit coupling, which is left out, may change this gap.", "The remaining notes are on the crystal's structure and ground state.", "Nearly all the compounds of Fr from which the hull is built are copies of like elements' compounds, so a missing competing phase is likelier than usual.", "r²SCAN+rVV10 can choose the wrong magnetic order, or give one to a crystal that really has none."], "caution": "The crystal's structure or ground state is in some doubt; see the notes after the results.", "structure": {"origin_choice": 2, "cell": {"a": 9.643, "c": 7.259}, "sites": [["Fr", "8g", 0.25, 0.0339, 0.6059], ["V", "2a", 0.75, 0.25, 0.75], ["S", "8g", 0.25, 0.5559, 0.0836]], "relaxed_in": "r²SCAN+rVV10", "starting_structure": "a guess, made by putting other elements into another crystal's structure, with its cell estimated from like compounds, by learned potentials and a fit to DFT's volumes"}, "values": {"band_gap_eV": 1.83, "gap_type": "indirect", "valence_top_at": "Γ", "conduction_bottom_at": "A", "least_direct_gap_eV": 2.01, "least_direct_gap_at": "M", "band_gap_with_spin_orbit_eV": null}, "ground_state": {"method": "r²SCAN+rVV10", "program": "dft", "energy_above_hull_meV_per_atom": 0, "band_gap_eV": 0.27, "band_gap_with_spin_orbit_eV": 0.27, "magnetic_order": "ferromagnetic", "kind_of_order_is_decided_in_this_method": false}, "notes_on_the_results": {"notes": ["Both edges belong to the majority spin.", "The remaining notes are on the crystal's structure and ground state.", "The magnetic order is undecided, since the lowest states are too close to rank with confidence.", "The gap depends on the order: in r²SCAN+rVV10 and on the same k-points, another state, with opposed spins and no net moment, has a gap that is 0.18 eV wider.", "Calculated moments can open a gap as narrow as this crystal's in one that is really a metal, as r²SCAN's do in TaSe₂, though a real gap may also be wider."]}, "run_times": {"this_property": ["HSE06 single point with band energies (18 atoms, 8 k-points, bands at 1 k-point, spin-polarised): 23 s on 32 vCPUs (Intel Xeon)."]}}